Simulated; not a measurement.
{"formula": "CsSnI4", "space_group": "Cmcm", "property": "orbital make-up of the electronic states", "method": {"name": "r²SCAN+rVV10, with Löwdin's projections of the states", "program": "our DFT code", "known_error": "In our tests on 61 crystals, our DFT code and VASP agreed within 0.05 eV on a centre and 1 point on a share nine times in ten, but another choice of orbitals often changes a share by 10 to 60% of itself, and typically moves a centre by 0.1 eV, or by 0.3 for an early metal's d and 0.7 for a metal's p."}, "notes": ["Our DFT code projects the states on free atoms' orbitals, made orthogonal by Löwdin's method, and our own script averages over energy, so counts and shares are approximate.", "A shell's centre is the mean energy of the middle 80% of its filled states, over all its element's atoms, and its marks are the means around their 10% and 90% points. Its count includes its share of the bonds, so a formally empty shell has one too.", "Energies are from the Fermi level, and states are counted down to −17 eV. A shell may have gaps between its marks, so its centre is a mean and needn't be a level. Weight in a distant band can pull a mark far out, and the centre too.", "Densities of states are of both spins, and are converged to about 5%, except beside narrow peaks and in dips. Those at the Fermi level are averaged over about 0.1 eV, so beside a steep edge they take in its tail.", "The empty d shell of Cs isn't projected on, though those of Ca, Sr and Ba are. So the other atoms' figures take in part of that weight, and can read up to about a fifth higher than they would beside one of those three.", "The rest of the states lies in shells that aren't named, such as most elements' outer s, or in no orbital, as between the atoms. Most metals' empty p shells aren't projected on, so their neighbours' counts and shares take in part of that weight.", "These states are calculated without spin–orbit coupling, which would split Cs 5p, I 5p and Sn 5p."], "caution": "The crystal's structure or ground state is in some doubt; see the notes after the results.", "structure": {"cell": {"a": 6.058, "b": 21.911, "c": 8.22}, "sites": [["Cs", "4c", 0, 0.3971, 0.25], ["Sn", "4c", 0, 0.1038, 0.25], ["I", "4a", 0, 0, 0], ["I", "4c", 0, 0.5885, 0.25], ["I", "8f", 0, 0.1885, -0.0078]], "relaxed_in": "r²SCAN+rVV10", "starting_structure": "a calculated one from the Alexandria database"}, "values": {"filled_shells": {"Cs 5p": {"electrons_per_atom": 6.0, "centre_eV": -8.26, "lower_mark_eV": -8.3, "upper_mark_eV": -8.2}, "Sn 5s": {"electrons_per_atom": 1.6, "centre_eV": -6.96, "lower_mark_eV": -11.5, "upper_mark_eV": -1.3}, "Sn 5p": {"electrons_per_atom": 2.0, "centre_eV": null, "lower_mark_eV": null, "upper_mark_eV": -2.0}, "I 5p": {"electrons_per_atom": 5.3, "centre_eV": -2.1, "lower_mark_eV": -4.0, "upper_mark_eV": -1.0}}, "states_at_the_fermi_level_per_eV_per_atom": 0.25, "mean_states_per_eV_per_atom_in_ranges_from_the_fermi_level": {"−1.5 to 0 eV": 0.73, "−0.3 to 0 eV": 0.18, "0 to 0.3 eV": 0.33, "0 to 1.5 eV": 0.11}, "shares_at_the_fermi_level_percent": {"I 5p": 64, "Sn 5s": 26, "Sn 5p": 6, "the rest": 4}, "states_at_the_fermi_level_per_eV_per_atom_of_its_element": {"Sn 5s": 0.39, "Sn 5p": 0.082, "I 5p": 0.24}}, "ground_state": {"method": "r²SCAN+rVV10", "program": "our DFT code", "energy_above_hull_meV_per_atom": 67, "magnetic_order": "none"}, "notes_on_the_results": {"notes": ["Part of Sn 5p lies far down, among the s bands, which pull its lower mark down to −12.5 eV, and can pull its centre too, which comes out at −5.04 eV, so neither is given as a value.", "Within 1.5 eV of the Fermi level the density of states, per eV and atom and averaged over about 0.1 eV, is highest (1.74) at −1.20 eV. Within 1.5 eV of the Fermi level it is lowest (0.000) at +1.25 eV.", "The remaining notes are on the crystal's structure and ground state.", "In our runs, under 1% of the halogen-rich crystals that began from a measured structure were metals without moments. So the real crystal may distort, split its valences or take moments, and have a gap, though HSE06 seldom opened one in such a metal's own structure."]}, "run_times": {"this_property": ["Our DFT code, r²SCAN+rVV10 single point with density of states (12 atoms, 180 k-points, 968-point k-mesh for the density of states): 2.5 min on 16 vCPUs (Intel Xeon)."]}}